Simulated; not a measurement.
{"formula": "V2CrGa2", "space_group": "C2/m", "property": "plasma frequency and Fermi velocity", "method": {"name": "r²SCAN", "program": "The DFT code and BoltzTraP2 26.3.1", "known_error": "In our tests on 28 metals, its plasma frequencies missed the measured ones by 13% in the median and were mostly too high, most of all in the magnets Fe and FeSn, at 1.7 and 2.6 times the measured."}, "notes": ["BoltzTraP2 interpolated the bands from 1530 irreducible k-points. The sums over the Fermi surface are at 300 K, without spin–orbit coupling. The plasma frequency is Drude's, unscreened. All electrons are taken to have one mean free path λ, which isn't calculated. Correlations that make electrons heavier are left out.", "These are the figures of the magnetic order that is given, and can change much with that order.", "The remaining notes are on the crystal's structure and ground state.", "r²SCAN puts the magnetic metals Cr, Fe and Co too low in energy beside many of their compounds, so one that has been made can seem unstable, most of all where that element is among its competing phases.", "r²SCAN can give a metal moments that are too large, or that the real one lacks, and can choose the wrong order.", "r²SCAN's large moments on V made several metals' volumes over 5% too large in our tests."], "structure": {"cell": {"a": 12.679, "b": 4.212, "c": 5.293, "beta": 93.4}, "sites": [["V", "4i", 0.0972, 0, 0.4719], ["V", "4i", 0.106, 0, 0.974], ["Cr", "4i", 0.2966, 0, 0.8339], ["Ga", "4i", 0.2982, 0, 0.3179], ["Ga", "4i", 0.4967, 0, 0.7531]], "relaxed_in": "r²SCAN", "starting_structure": "a calculated one from the Alexandria database"}, "values": {"plasma_frequency_eV": 1.7, "rms_fermi_velocity_1e5_m_per_s": 1.94, "resistivity_times_mean_free_path_1e-16_ohm_m2": 36.1, "lowest_plasma_frequency_eV": 1.42, "highest_plasma_frequency_eV": 1.93, "resistivity_times_mean_free_path_along_best_axis_1e-16_ohm_m2": 29.6, "resistivity_times_mean_free_path_along_worst_axis_1e-16_ohm_m2": 49.3}, "ground_state": {"method": "r²SCAN", "program": "dft", "energy_above_hull_meV_per_atom": 56, "magnetic_order": "antiferromagnetic"}, "notes_on_the_results": {"notes": ["The plasma frequency is 1.93 eV normal to the ab plane, 1.72 along b and 1.42 along a, with a root mean square of 1.70. On their own k-mesh, these sums have 0.42 states per eV and atom at the Fermi level.", "The resistivity times λ is 29.6 × 10⁻¹⁶ Ω m² along c, 34.5 along b and 49.3 normal to the bc plane, with a harmonic mean of 36.1."]}, "run_times": {"this_property": ["r²SCAN single point with band energies, 10 runs (20 atoms, 324 k-points, spin-polarised): from 76 s to 2.4 min (both of those: bands at 510 k-points) on 16 vCPUs, summing to 16 min.", "BoltzTraP2, band interpolation and Boltzmann transport, 4 runs (20 atoms, 14 bands): from 4 s (80 irreducible k-points) to 13 s (1,530 irreducible k-points) on 4 vCPUs (Intel Xeon), summing to 26 s.", "Together these used 4.3 vCPU-hours."]}}